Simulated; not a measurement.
{"formula": "In7GaP8", "space_group": "F-43m", "property": "core-level shift in X-ray photoemission", "of": {"line": "P 2p", "reference": "CoP, in space group 62"}, "method": {"name": "r²SCAN without spin–orbit coupling, with a core electron taken out of one atom in a supercell of 64 atoms, and the valence electrons relaxed (ΔSCF). Our own script subtracts the reference crystal's result", "program": "VASP 6.6.1, with our DFT code and pydefect 0.10.1 for a charged supercell's images", "known_error": "In our tests on 31 lines of mostly covalent crystals with a gap and no oxygen or halogen, it missed the measured shifts by 0.3 eV on average, usually too high, and by about 0.9 in diamond, AlN and ZnS, while in ionic oxides most shifts were about 1 eV too high."}, "notes": ["The hole leaves the supercell charged. The screening part includes a correction of +0.18 eV for its periodic images, with the electrons' permittivity of 9.7 that our DFT code gives in r²SCAN.", "Counted from the valence band's top, as the known error's measurements of such crystals are too, a shift tells as much of that top as of the atom's charge. Counted from the Fermi level, as most spectra are, the line would lie higher by up to that top's real distance from the conduction band. The top is r²SCAN's, whose error differs between kinds of state, so a small shift between two crystals with unlike tops may be the functional's.", "The sites of P are numbered as the structure lists them, and a value without a site is the mean over its atoms.", "A positive shift is a higher binding energy than the reference's. The initial-state part is from the level's depth in the ground state, and the screening part is positive where the hole is screened less well than in the reference. Satellites, vibrations and surfaces are left out.", "The level's depth is from the crystal's own cell, and the screening part from two runs of the supercell with the same settings, with the hole and without. There the hole's atom is a species of its own, and the others may have softer PAW files.", "The reference was calculated at its measured structure."], "caution": "The crystal's structure or ground state is in some doubt; see the notes after the results.", "structure": {"cell": {"a": 11.661}, "sites": [["In", "4a", 0, 0, 0], ["In", "24g", 0.0004, 0.25, 0.25], ["Ga", "4b", 0.5, 0.5, 0.5], ["P", "16e", 0.3804, 0.3804, 0.3804], ["P", "16e", 0.875, 0.875, 0.875]], "relaxed_in": "r²SCAN+rVV10", "starting_structure": "an ordered model of a disordered alloy, made by putting other elements into a structure from the Materials Project or the Crystallography Open Database and relaxing it with the learned potential PET-OMat"}, "values": {"binding_energy_from_the_valence_band_top_eV": 127.67, "binding_energy_shift_eV": -1.83, "initial_state_part_eV": -2.16, "screening_part_eV": 0.33, "binding_energy_from_the_valence_band_top_by_site_eV": {"P1": 127.77, "P2": 127.57}, "binding_energy_shift_by_site_eV": {"P1": -1.73, "P2": -1.93}, "initial_state_part_by_site_eV": {"P1": -2.04, "P2": -2.27}, "screening_part_by_site_eV": {"P1": 0.32, "P2": 0.34}, "counted_from": "the valence band's top", "reference_counted_from": "the Fermi level"}, "ground_state": {"method": "r²SCAN+rVV10", "program": "our DFT code", "energy_above_hull_meV_per_atom": 14, "magnetic_order": "none"}, "notes_on_the_results": {"notes": ["The remaining notes are on the crystal's structure and ground state.", "At its size, the gap in r²SCAN+rVV10 is typically 20 to 40% too narrow, by our tests, and can be under half the real one."]}, "run_times": {"this_property": ["Our DFT code, r²SCAN DFPT permittivity and Born charges with their ground state (16 atoms, 5×5×5 k-mesh, 7×7×7 k-mesh for the density and further k-points of its own for the field's response): 98 s on 16 vCPUs (AMD EPYC).", "pydefect, image-charge correction: 2 s on 4 vCPUs (AMD EPYC).", "Its runs, timed or not, include those on its reference."]}}